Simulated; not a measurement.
{"property": "capture of carriers at a defect's level", "host": "bixbyite In₂O₃", "formula": "In2O3", "space_group": "Ia-3", "defect": "C on a site of O next to an interstitial H", "symbol": "C_O–H_i", "level": "(+2/+1)", "series": ["Capture at the levels of C_O–H_i in bixbyite In₂O₃", "Capture at the (+2/+1) level of C_O in bixbyite In₂O₃, alone and with a neighbouring defect", "Capture at the (+2/+1) level of H_i in bixbyite In₂O₃, alone and with a neighbouring defect"], "method": "Every value is calculated by DFT, and not measured, in our plane-wave PAW DFT code. Each is under its method's name: the screened hybrid HSE06; DD-r²SCAN, which is r²SCAN with a share of 1/ε∞ = 0.232 of unscreened exact exchange; the middle-range hybrid HISS; or plain r²SCAN, whose gap is too narrow. The cell has 160 sites, on r²SCAN's lattice, with one mean-value k-point and smooth cutoffs centred on 510 eV (HSE06 and HISS) and 540 eV (DD-r²SCAN and r²SCAN). Each charge's start came from a search of many sites, shapes and spins in r²SCAN and HSE06, on an earlier build. HSE06 relaxed those starts. To find two states that a downhill path joins, one charge's structure is then given the other charge and relaxed. Each method relaxed both states at those spins, and followed each along the line through the minima, with closed shells kept unpolarised. Lower electronic states were searched for at both minima's structures, and not at the other points. The points take a looser SCF tolerance than the default, which moved a test's energy by under 0.2 meV. Where the carrier leaves its orbital on the defect, the difference of the two curves is extended as a straight line. Levels have Kumagai and Oba's correction (Phys. Rev. B 89, 195205), and count from that method's own band edges. The ions beyond the cell are added, as a second vibration that a point charge displaces, to the relaxation energies, Huang–Rhys factors, light, barriers and cross-sections. Cross-sections follow Alkauskas, Yan and Van de Walle (Phys. Rev. B 90, 075202), on each method's anharmonic curves. All take HSE06's electron–phonon coupling with the bands within 26 meV of the edge, uncorrected for the cell's charge, and a point charge's Sommerfeld factor at HSE06's harmonic mean mass. That analysis is by our own code. There is no spin–orbit coupling, dispersion term, vibrational entropy or narrowing of the gap by vibrations.", "lab_check": {"result": "This kind missed most of the marks that were set before it was compared with measurements. Only its levels passed. The figures are HSE06's, mostly for Si, Ge and GaN, and no gate oxide or silicon nitride was checked.", "levels": "Passed in HSE06 and DD-r²SCAN, and missed in the other two. 55 of 57 were found, and missed by 0.13 eV on average (10% of the gap), and by up to 0.67. DD-r²SCAN's missed by 0.13, HISS's by 0.18 and r²SCAN's by 0.28. Differences within a host missed by 0.14 eV, which is 90% of their mean size, though those over 0.2 eV had the right sign in 93% of pairs. The only three in oxides (Ga₂O₃ and ZnO) were all about 0.4 eV too shallow (34 to 71% of their depth). HSE06's gaps of GaN and AlN are 8% too narrow, and the other hybrids' 5 to 16% too wide. Oxides' gaps may be further off.", "relaxation_energies": "Missed. 20 were too large by 0.17 eV on average (53% of the measured mean), as an offset and not a factor, and the other hybrids' were larger still. In GaN about 0.07 eV of that comes from how the measured ones are defined. Changes within a host were good to 28%, and those over 0.1 eV had the right sign in 96% of pairs. Ten phonon energies were 37% too low, largely as they leave out the ions beyond the cell.", "light": "Missed. All 16 energies were too low, by 0.45 eV on average (17%; DD-r²SCAN's missed by 12% and HISS's by 11%) and by up to 1.3 in ZnO, though changes over 0.2 eV within a host all had the right sign. Ten widths in GaN were within 11% on average, but their order was unreliable.", "cross_sections": "Missed badly. 30 of 44 got a value. The 16 that release under three times their relaxation energy were off by a median factor of 10, and by up to 10⁵. The other 14 were off by a median factor of about 6,000, and by up to 10¹⁰ or more, nearly all too low, as were all 7 at attractive centres.", "barriers": "Missed. The cross-sections' own had a value for only 11, which missed by 0.02 eV on average, or as much as their size. Of the 16 classical barriers on the curves, 8 were under 0.1 eV, and the rest were 0.12 to 2.3 eV. So a high barrier or a small cross-section here doesn't show that the real capture is slow."}, "known_error": "A random sample, of 69 levels of 25 defects, was repeated in HSE06 in a cell about twice as large, at one k-point. In gaps over 2 eV the levels moved by 0.3% of the gap on average, the relaxation energies by 1.5% of their mean and the barriers by 5% of theirs. In narrower gaps those were 1.3%, 7% and 27%, the last mostly in a few cases. Cross-sections typically moved under twofold, but at worst by over 10⁵ (in Ge). By the later, fuller set of those repeats, about one in nine distances between the minima, and one in seven Huang–Rhys factors, moved by 10% or more. Searching 26 crossings in all coordinates changed their barriers by about 20% of their mean, and lowered 5 by over 0.1 eV. In a small cell, VASP's HSE06 repeated 172 sums of the two relaxation energies to 0.3% of their mean in the wider gaps, and to 0.5% in the narrower. In one more it ended in another electronic state, and was 55% higher. A barrier that rests on an extended curve is rough. Searching 61 defects again, with three times the random moves, found a lower state at 7 of their 183 stable charges (4%).", "definitions": "Q is the mass-weighted distance along the straight line from the higher charge's minimum (x = 0) to the lower's (x = 1). A charge's relaxation energy is its energy at the other's structure above its own minimum. Its phonon energy is from the cell's curvature along Q about that minimum, and its Huang–Rhys factor counts the phonons in its relaxation. A barrier on the curves is the least classical energy at which the two states meet, with the carrier at its band's edge. Tunnelling or a crossing off the line can make a real activation energy far lower, and a repulsive centre's field adds to it. Marcus's is (released − λ)²/4λ, for the mean relaxation energy λ, where the two are within twofold. A capture is inverted if it releases more than the final charge's relaxation energy. Light's energies are vertical ones, between the level and that band's edge. They're given where they lie in the gap and both charges keep the carrier on the defect, and don't show that it glows. A width is at half height, for a Gaussian. It takes one vibration along the line for all those in the cell, and so is narrower than they would give wherever soft and stiff ones both take part. A cross-section is for direct capture by many phonons alone, into one final structure, and is the coefficient over √(3kT/m), with the density-of-states mass. It leaves out capture through excited or hydrogen-like states, other vibrations, Auger capture and light, so a real one can be far larger. The carrier is taken to be in its band, though many oxides trap holes by themselves. A host's atom between the sites, with an empty site beside it, has sometimes just swung aside by about 1 Å, with its bonds whole. A small v is a vacancy.", "notes_with_values_in_HSE06_unless_they_name_another_method": ["In this host HSE06 traps a hole with no defect, about 0.12 eV from its band's edge. So a defect binds one only by as much as its level is deeper than that.", "Some of these results are doubtful; see the notes after them."], "band_gap_eV": {"HSE06": 2.6, "DD-r²SCAN": 3.52, "HISS": 3.55, "r²SCAN": 1.67}, "level_above_valence_band_eV": {"HSE06": 2.12, "DD-r²SCAN": 2.68, "HISS": 2.65, "r²SCAN": 1.45}, "distance_between_the_minima_u½Å": {"HSE06": 2.68, "DD-r²SCAN": 2.78, "HISS": 2.74, "r²SCAN": 2.72}, "longest_move_of_an_atom_Å": {"HSE06": 0.18, "DD-r²SCAN": 0.2, "HISS": 0.2, "r²SCAN": 0.17}, "part_of_each_relaxation_energy_from_ions_beyond_the_cell_eV": 0.22, "states": [{"charge": 2, "net_spin_μB": 1, "structure_in_HSE06": "One H lies between the sites, with 1 C at 1.11 Å, 1 O at 1.99 Å and 1 In at 2.14 Å. One C lies between the sites, with 1 H at 1.11 Å, 1 O at 1.36 Å and 2 In at 2.21 to 2.38 Å. A 4-fold site of O is empty, 1.26 Å from the H and 1.04 Å from the C. Those two atoms are 1.11 Å apart. Of the host's other atoms, these have drawn apart: In–O from 2.23 to 3.03 Å.", "relaxation_energy_eV": {"HSE06": 0.99, "DD-r²SCAN": 1.05, "HISS": 1.1, "r²SCAN": 0.89}, "phonon_energy_meV": {"HSE06": 30, "DD-r²SCAN": 30, "HISS": 31, "r²SCAN": 28}, "Huang_Rhys_factor": {"HSE06": 29.0, "DD-r²SCAN": 31.0, "HISS": 32.0, "r²SCAN": 27.0}}, {"charge": 1, "net_spin_μB": 0, "structure_in_HSE06": "One H lies between the sites, with 1 C at 1.10 Å, 1 O at 2.05 Å and 2 In at 2.07 to 2.41 Å. One C lies between the sites, with 1 H at 1.10 Å, 1 O at 1.47 Å and 2 In at 2.09 to 2.31 Å. A 4-fold site of O is empty, 1.29 Å from the H and 1.11 Å from the C. Those two atoms are 1.10 Å apart.", "relaxation_is_a_rough_one_from_an_extended_curve_in": "r²SCAN", "relaxation_energy_eV": {"HSE06": 0.97, "DD-r²SCAN": 1.1, "HISS": 1.19, "r²SCAN": 0.79}, "phonon_energy_meV": {"HSE06": 32, "DD-r²SCAN": 33, "HISS": 34, "r²SCAN": 29}, "Huang_Rhys_factor": {"HSE06": 27.0, "DD-r²SCAN": 30.0, "HISS": 31.0, "r²SCAN": 23.0}}], "electron_capture": {"reaction": "C_O–H_i(+2) + e⁻ → C_O–H_i(+1)", "centre": "attractive", "energy_released_eV": {"HSE06": 0.49, "DD-r²SCAN": 0.84, "HISS": 0.89, "r²SCAN": 0.22}, "barrier_on_the_curves_eV": {"HSE06": 0.07, "DD-r²SCAN": 0.02, "HISS": 0.02}, "Marcus's_barrier_eV": {"HSE06": 0.06, "DD-r²SCAN": 0.01, "HISS": 0.01, "r²SCAN": 0.11}, "absorbed_light_that_frees_the_carrier_eV": {"HSE06": 1.47, "DD-r²SCAN": 1.9, "HISS": 2.0, "r²SCAN": 1.11}, "doubts_on_the_cross_section": "An attractive centre often captures much faster through its hydrogen-like states.", "direct_multiphonon_cross_section_at_300_K_cm²": {"HSE06": 1.2e-15, "DD-r²SCAN": 1e-14, "HISS": 8.3e-15, "r²SCAN": 1.6e-16}, "its_range_among_the_hybrids_in_decades": 0.9, "in_HSE06": {"coupling_eV_per_u½Å": 0.012, "coupling_taken_at": "C_O–H_i(+1)", "Sommerfeld_factor_at_300_K": 14.0, "coefficient_at_300_K_cm³_per_s": 3.1e-08, "cross_section_cm²": {"150 K": 9.4e-16, "450 K": 1.3e-15}, "its_activation_energy_near_300_K_eV": 0.01}}, "hole_capture": {"reaction": "C_O–H_i(+1) + h⁺ → C_O–H_i(+2)", "centre": "repulsive", "energy_released_eV": {"HSE06": 2.12, "DD-r²SCAN": 2.68, "HISS": 2.65, "r²SCAN": 1.45}, "Marcus's_barrier_eV": {"HSE06": 0.33, "DD-r²SCAN": 0.59, "HISS": 0.49, "r²SCAN": 0.11}, "emitted_light_eV": {"HSE06": 1.13, "DD-r²SCAN": 1.62, "HISS": 1.55, "r²SCAN": 0.56}, "its_width_at_0_K_eV": {"HSE06": 0.45, "DD-r²SCAN": 0.46, "HISS": 0.48, "r²SCAN": 0.42}, "doubts_on_the_cross_section": "A point charge overstates the repulsion of so heavy or weakly screened a carrier.", "direct_multiphonon_cross_section_at_300_K_cm²": {"HSE06": "under 1e-24", "DD-r²SCAN": "under 1e-24", "HISS": "under 1e-24", "r²SCAN": 5.4e-23}, "in_HSE06": {"coupling_eV_per_u½Å": 0.0096, "coupling_taken_at": "C_O–H_i(+1)", "Sommerfeld_factor_at_300_K": 3.1e-06}}, "agreement_between_methods": {"the_level_lies": {"in the gap's upper half": "HSE06, DD-r²SCAN, HISS and r²SCAN"}, "the_lower_barrier_on_the_curves_is": {"the electron's": "HSE06, DD-r²SCAN and HISS", "neither, within 0.05 eV or both too high": "r²SCAN"}, "the_electron's_capture_is": {"not inverted": "HSE06, DD-r²SCAN, HISS and r²SCAN"}, "the_hole's_capture_is": {"inverted": "HSE06, DD-r²SCAN, HISS and r²SCAN"}, "range_of_λ_among_the_hybrids_as_percent_of_its_mean": 16}, "atoms_in_HSE06": {"orbital_that_takes_the_carrier": "By Löwdin's projections at x = 0.5 and one k-point, which can make like atoms differ, it has 40% on C1 (mostly p), 23% on O1 (mostly p) and 10% on In3 (mostly p), and 2% on the half of the atoms that is furthest from the defect.", "bonds_and_near_distances_that_change_most_Å_from_+2_to_+1": ["In5–O1 2.335 → 2.195", "O1–In6 2.317 → 2.182", "In3–C1 2.208 → 2.088", "In3–O1 2.477 → 2.596", "O1–C1 1.360 → 1.471", "In3–O8 2.157 → 2.222"], "columns": "atom | place at x = 0, in Å from the defect's middle | move to x = 1, in Å | moments at x = 0 and 1, in μB | Bader charges likewise", "nearest_atoms": ["H1 | 0.57 0.03 -0.43 | 0.04 -0.10 0.07 | 0.03 0.00 | -0.09 -0.13", "C1 | 0.09 -0.12 0.56 | 0.03 0.06 0.07 | 0.39 0.00 | 0.08 -0.26", "O1 | 1.10 -0.26 1.47 | 0.12 -0.07 0.11 | 0.26 0.00 | -1.21 -1.21", "In1 | -1.98 -1.23 0.90 | 0.11 0.04 0.01 | 0.03 0.00 | 1.89 1.83", "In2 | 0.22 -1.49 -1.89 | -0.02 0.02 0.06 | 0.02 0.00 | 1.93 1.92", "In3 | 0.40 2.04 0.87 | -0.05 -0.04 -0.03 | 0.11 0.00 | 1.85 1.73", "In4 | -2.18 1.35 -1.44 | 0.01 0.03 0.01 | 0.00 0.00 | 1.93 1.92", "O2 | -1.05 0.11 -2.71 | 0.00 0.01 0.01 | 0.00 0.00 | -1.30 -1.30", "O3 | 1.70 -2.31 -0.62 | 0.00 -0.04 -0.01 | 0.01 0.00 | -1.30 -1.31", "O4 | 1.67 -0.32 -2.85 | -0.01 0.00 0.01 | 0.00 0.00 | -1.30 -1.31", "O5 | -3.29 -0.25 -0.56 | 0.02 0.01 0.00 | 0.00 0.00 | -1.30 -1.30", "O6 | -1.06 -2.64 -0.55 | 0.00 -0.07 0.01 | 0.03 0.00 | -1.30 -1.31", "O7 | -0.81 2.83 -0.65 | -0.03 0.09 -0.02 | 0.04 0.00 | -1.30 -1.31", "O8 | 2.03 2.46 -0.48 | 0.01 0.05 -0.03 | 0.01 0.00 | -1.30 -1.31", "In5 | 3.05 -1.36 0.80 | -0.04 -0.01 0.02 | 0.01 0.00 | 1.98 1.98", "In6 | 0.74 -1.38 3.46 | 0.03 0.00 -0.03 | 0.01 0.00 | 1.98 1.98"]}, "curves_in_HSE06": {"columns": "x | Q in u½Å | the cell's energy in eV above its own minimum, of C_O–H_i(+2) | of C_O–H_i(+1). Brackets mark a point that the curve leaves out, as one charge's electrons are changing their state there or before it, and a dash one that wasn't obtained.", "points": ["-2.49 | -6.66 | (2.822) | –", "-1.37 | -3.66 | (1.306) | –", "-0.89 | -2.37 | 0.595 | (1.635)", "-0.43 | -1.14 | 0.140 | (1.230)", "0.00 | 0.00 | 0.000 | 0.750", "0.25 | 0.67 | 0.048 | 0.453", "0.50 | 1.34 | 0.192 | 0.208", "0.75 | 2.01 | 0.430 | 0.053", "1.00 | 2.68 | 0.763 | 0.000", "1.41 | 3.77 | 1.502 | 0.146", "1.83 | 4.89 | 2.499 | 0.605", "2.25 | 6.02 | (3.706) | 1.405", "2.69 | 7.20 | – | 2.604"]}, "host_crystal": {"primitive_cell_Å": ["5.0785 5.0785 5.0785", "5.0785 -5.0785 -5.0785", "-5.0785 5.0785 -5.0785"], "supercell_matrix": [[-1, 1, 0], [-1, -1, -2], [-1, -2, -1]], "nearest_image_Å": 14.4, "means_over_directions_in_r²SCAN": {"optical_permittivity": 4.31, "static_permittivity": 10.5, "mean_longitudinal_optical_phonon_meV": 70}, "masses_of_one_band_and_valley_in_HSE06": {"electron": {"density_of_states": 0.22, "harmonic_mean": 0.22}, "hole": {"density_of_states": 5.0, "harmonic_mean": 4.4}}}, "notes_on_the_results": {"notes_with_values_in_HSE06_unless_they_name_another_method": ["In C_O–H_i(+2), C has left its site.", "C_O–H_i(+2) is never the lowest charge (a negative U), by at least 0.13 eV: +3 and +1 are equal at 2.24 eV from the valence band's edge.", "In C_O–H_i(+1), C has left its site.", "At the other charge's structure C_O–H_i(+1) has a lower electronic state than the one whose values are given: by 0.11 eV in HSE06 (net spin 0 μB) and 0.13 eV in DD-r²SCAN (net spin 0 μB)."]}, "run_times": ["HSE06 relaxation and search for lower electronic states in our DFT code, 3 runs (161 atoms): 24 to 35 s each on one H100.", "HSE06 in our DFT code: both charges' relaxations, the points of both curves, and the searches for lower electronic states (161 atoms): 227 s on one H100.", "HSE06 relaxation of the perfect supercell, and band edges in the primitive cell, in our DFT code (160 atoms): 18 s on one H200.", "HSE06 electron–phonon couplings with the band edges in our DFT code (161 atoms): 104 s on one H100.", "DD-r²SCAN in our DFT code: both charges' relaxations, the points of both curves, and the searches for lower electronic states (161 atoms): 317 s on one H100.", "DD-r²SCAN relaxation of the perfect supercell, and band edges in the primitive cell, in our DFT code (160 atoms): 17 s on one H100.", "HISS in our DFT code: both charges' relaxations, the points of both curves, and the searches for lower electronic states (161 atoms): 418 s on one H100.", "HISS relaxation of the perfect supercell, and band edges in the primitive cell, in our DFT code (160 atoms): 38 s on one H200.", "r²SCAN in our DFT code: both charges' relaxations, the points of both curves, and the searches for lower electronic states (161 atoms): 1,179 s on 32 vCPUs (AMD EPYC 9755).", "r²SCAN relaxation of the perfect supercell, and band edges in the primitive cell, in our DFT code (160 atoms): 28 s on 32 vCPUs (AMD EPYC)."]}